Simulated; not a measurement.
{"formula": "CaAl12Si4O27", "space_group": "P-3", "property": "Bader charges", "method": {"name": "r²SCAN, with Bader's analysis of the density", "program": "our DFT code", "known_error": "In our tests on over 100 crystals, our DFT code's and VASP's mean charges of an element differed by 0.01 e in the median, and by about 0.3 e at most, in perchlorates, where our DFT code's match a calculation with all the electrons."}, "notes": ["A Bader charge is not an oxidation state: in a salt it's usually smaller, and in an alloy it also counts how the atoms share the space.", "Our own script averages the atoms' charges, and gives any maximum of the density on a bond between two like atoms of a non-metal or metalloid to those atoms.", "The remaining notes are on the crystal's structure and ground state.", "The measured crystal that matches it was made under high pressure, and may be only metastable at normal pressure.", "The gap in r²SCAN is typically 20 to 30% too narrow, by our tests."], "values": {"mean_charges_e": {"Ca": 1.66, "Al": 2.59, "Si": 3.32, "O": -1.71}, "mean_basin_volumes_Å3": {"Ca": 12.2, "Al": 3.2, "Si": 2.6, "O": 12.2}}, "structure": {"cell": {"a": 7.232, "c": 8.61}, "sites": [["Ca", "1a", 0, 0, 0], ["Al", "6g", 0.0501, 0.2568, 0.3535], ["Al", "6g", 0.0859, 0.4532, 0.8652], ["Si", "2d", "1/3", "2/3", 0.1413], ["Si", "2d", "1/3", "2/3", 0.5535], ["O", "1b", 0, 0, 0.5], ["O", "2d", "1/3", "2/3", 0.7507], ["O", "6g", 0.045, 0.2252, 0.7587], ["O", "6g", 0.1039, 0.4918, 0.2383], ["O", "6g", 0.1551, 0.6984, 0.0008], ["O", "6g", 0.1648, 0.744, 0.5079]], "relaxed_in": "r²SCAN", "starting_structure": "a measured one from the Crystallography Open Database"}, "ground_state": {"method": "r²SCAN", "program": "our DFT code", "energy_above_hull_meV_per_atom": 27, "magnetic_order": "none"}, "run_times": {"this_property": ["Our DFT code, r²SCAN single point with Bader charges (44 atoms, 5×5×5 k-mesh): 17 s on 16 vCPUs (AMD EPYC)."]}}